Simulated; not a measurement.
{"formula": "HfMn6Co6", "space_group": "Immm", "property": "magnetic ground state among collinear orders", "method": {"name": "r²SCAN", "program": "dft", "known_error": "On metals of V to Ni other than oxides and halides in our tests, it told rightly whether a magnet has a net moment or is an antiferromagnet in 82 of 96, made strong magnets' net moments 14% too large on average, and gave moments to 13 of 22 that have no magnetic order. Its competing phases and elements may have used any of our builds. Put on one zero, their energies agreed within 0.13 meV per atom in nine of ten, but about one magnetic run in fifty ended in another state."}, "notes": ["The moments are spins alone, and a site's is that within a sphere whose radius is about 0.4 of its atom's shortest bond.", "A label such as Mn1 counts that element's sites, in the structure's order.", "The values with spin–orbit coupling rest on a further run, with no atom moved and the spins started along c. All the others leave it out.", "Moments that are too large can reverse the polarisation's sign, as they do in iron.", "r²SCAN puts the magnetic metals Cr, Fe and Co too low in energy beside many of their compounds, so one that has been made can seem unstable, most of all where that element is among its competing phases.", "In our tests r²SCAN made most magnetic metals' net moments too large, a few by over half. A weak moment can be several times too large, and even a large one may not be real.", "r²SCAN's large moments on Mn made several metals' volumes over 5% too large in our tests."], "caution": "Some of these results are doubtful; see the notes after them.", "structure": {"cell": {"a": 4.854, "b": 8.54, "c": 8.266}, "sites": [["Hf", "2a", 0, 0, 0], ["Mn", "4g", 0, 0.3449, 0], ["Mn", "4i", 0, 0, 0.3435], ["Mn", "4j", 0.5, 0, 0.1861], ["Co", "4h", 0, 0.2631, 0.5], ["Co", "8k", 0.25, 0.25, 0.25]], "relaxed_in": "r²SCAN", "starting_structure": "a calculated one from the Alexandria database"}, "values": {"magnetic_order": "ferrimagnetic", "kind_of_order_is_decided_in_this_method": true, "net_moment_μB_per_formula_unit": 30.32, "magnetisation_T": 2.06, "site_moments_μB": {"Hf": -0.56, "Mn1": 3.49, "Mn2": 3.5, "Mn3": 3.4, "Co1": 1.91, "Co2": 1.84}, "spin_polarisation_at_fermi_level_percent": -49, "with_spin_orbit": {"sizes_of_spin_moments_μB": {"Hf": 0.55, "Mn": {"from": 3.39, "to": 3.51}, "Co": 1.86}, "net_spin_moment_μB_per_formula_unit": 30.37}, "without_it_on_the_same_k_points": {"sizes_of_spin_moments_μB": {"Hf": 0.55, "Mn": {"from": 3.39, "to": 3.51}, "Co": 1.86}, "net_spin_moment_μB_per_formula_unit": 30.39}, "list_of_orders": [{"order": "parallel spins on Mn1, Mn2, Mn3, Co1 and Co2 with Hf opposed", "energy_meV_per_magnetic_atom": 0}, {"order": "spins opposed in none of the Co1–Co2 pairs at 2.40 Å, all of the Co2–Mn3 pairs at 2.51 Å, none of the Co2–Mn1 pairs at 2.53 Å and none of the Co2–Mn2 pairs at 2.57 Å", "energy_meV_per_magnetic_atom": 35}, {"order": "spins opposed in none of the Co1–Co2 pairs at 2.40 Å, none of the Co2–Mn3 pairs at 2.51 Å, all of the Co2–Mn1 pairs at 2.53 Å and none of the Co2–Mn2 pairs at 2.57 Å", "energy_meV_per_magnetic_atom": 55}, {"order": "spins opposed in all of the Co1–Co2 pairs at 2.40 Å, none of the Co2–Mn3 pairs at 2.51 Å, none of the Co2–Mn1 pairs at 2.53 Å and all of the Co2–Mn2 pairs at 2.57 Å (1.3 μB on Co)", "energy_meV_per_magnetic_atom": 151}]}, "ground_state": {"method": "r²SCAN", "program": "dft", "energy_above_hull_meV_per_atom": 168}, "notes_on_the_results": {"notes": ["By their coarse meshes of k-points, the list's energies can be several meV off.", "The polarisation is averaged over about 0.1 eV, and is negative since it favours the minority spin.", "This is the lowest state found from 40 collinear starts. The list's distances and energies, per Mn or Co atom, are from rougher runs with fewer k-points, on the structure relaxed from parallel spins. With the two compared states relaxed and with the full k-points, the best other state whose large spins aren't parallel lies 4.3 meV per Mn or Co atom higher. The list leaves out further states, from +64 up.", "The best other state, which lay at +35 meV per Mn or Co atom in the rougher runs, has relaxed into a structure that differs from the ground state's by a strain of up to 2.9% and shifts of up to 0.26 Å. A start with parallel spins that is relaxed from there reaches no clearly lower form."]}}